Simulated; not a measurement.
{"formula": "Ba2MgAs2", "space_group": "Cmc2_1", "property": "point defect", "of": {"defect": "La on Ba's site", "site": ["Ba", "4a", 0, 0.0422, 0]}, "method": {"name": "r²SCAN+rVV10 supercell at one k-point, searched from several starting structures in PBEsol, corrected for its size, and set against HSE06's band edges", "program": "VASP 6.6.1, with our DFT code for the band edges and the permittivity, and pydefect 0.10.1 for the correction"}, "notes": ["Charges from +1 to −1 were calculated, in a supercell of 50 atoms whose images lie 12.1 Å apart. There, at one mean-value k-point, away from Γ, VASP relaxed eleven defect structures with PBEsol, and then, with r²SCAN+rVV10, the best at each charge that the defect held. A relaxation stops, often at its first step in the second functional, once it is predicted to gain under 4 meV more in the first or 8 meV in the second, and that gain is counted. One that runs out of steps may have up to 50 meV left. The size correction (after Kumagai and Oba) uses a static permittivity of 15.2 to 15.7 by axis. Of two sites it is on the one that is lowest at a charge of +1, by 0.47 eV in PBEsol. Its other charges were started only there, and on another site its levels may differ.", "Only the nearest neighbours are listed, so longer bonds may be left out.", "The remaining notes are on the crystal's structure and ground state.", "The gap in r²SCAN+rVV10 is typically 20 to 30% too narrow, by our tests."], "caution": "Some of these results are doubtful; see the notes after them.", "values": {"host_band_gap_eV": 1.46, "stable_charges": [1, 0], "transition_levels": [{"charges": "+1/0", "above_valence_band_eV": 1.44, "below_conduction_band_eV": 0.02, "kind": "shallow donor"}], "formation_energy_with_fermi_level_at_valence_band_top_eV": {"+1": -0.92, "0": 0.51}, "formation_energy_with_fermi_level_in_mid_gap_eV": -0.19, "growth_for_these_energies": {"favours_the_defect": "most", "chemical_potentials_from_elements_at_0_K_eV": {"La": -1.09, "Ba": -0.6}, "in_equilibrium_with": ["solid BaMg₂As₂ from the Materials Project", "solid LaAs from the Materials Project", "solid Ba₂Mg₁₇ from the Materials Project"]}}, "structure": {"cell": {"a": 4.58, "b": 17.3, "c": 8.138}, "sites": [["Ba", "4a", 0, 0.0422, 0], ["Ba", "4a", 0, 0.2037, 0.3275], ["Mg", "4a", 0, 0.4072, 0.1411], ["As", "4a", 0, 0.168, 0.7135], ["As", "4a", 0, 0.4437, 0.8031]], "relaxed_in": "r²SCAN+rVV10", "starting_structure": "a calculated one from the Open Quantum Materials Database"}, "ground_state": {"method": "r²SCAN+rVV10", "program": "our DFT code", "energy_above_hull_meV_per_atom": 0, "magnetic_order": "none"}, "notes_on_the_results": {"notes": ["Aligned by the mean electrostatic potential, HSE06's valence-band top lies 0.23 eV below r²SCAN+rVV10's, and its conduction-band bottom 0.12 eV above r²SCAN+rVV10's, whose gap is 1.11 eV with the supercell's settings. Unless it is said below, a deep level stays put while those edges move, so its depth changes by that edge's shift.", "The level (+1/0) is shallow: no deeper state of its electron was found by a search that began in PBEsol, and a hydrogen-like model with a calculated band mass of 0.42 free-electron masses binds it by roughly 0.024 eV.", "At a charge of +1, it has 5 As at 3.01 to 3.28 Å, 4 Mg at 3.40 to 3.79 Å and 1 Ba at 3.95 Å, where Ba had 5 As at 3.19 to 3.37 Å, 4 Mg at 3.47 to 3.81 Å and 1 Ba at 3.86 Å.", "Where La has a partly filled d or f shell, its levels are less sure, since r²SCAN misplaces such a shell. At a charge of −1 the extra electrons spread widely from each of the search's usual starting structures that settled in PBEsol, whose conduction band lies too low. So four distorted starting structures were relaxed again at a k-point where that band lies 0.14 eV higher. None gave a settled structure with those electrons localised in the gap. A DX centre isn't ruled out.", "With the Fermi level less than 0.92 eV above the valence-band top its energy is below zero, so it would form until it had pushed the Fermi level back.", "Another form of this crystal is 2 meV per atom lower, so this one may be unstable to a distortion that this supercell can't hold."], "on_the_method": {"known_error": "Twenty donors' levels were 0.15 eV from measured ones on average, but the seven deeper than 0.1 eV were 0.4 off and the worst 1.4; formation energies were 0.5 eV off for Schottky and Frenkel pairs, nearly all in halides, and a like calculation of neutral oxygen vacancies was 0.8 eV off."}}, "run_times": {"this_property": ["Our DFT code, r²SCAN single point, 2 runs (10 atoms): 12 s (36 k-points) and 25 s (144 k-points) on 4 vCPUs (AMD EPYC).", "Our DFT code, r²SCAN single point with band energies, 2 runs (10 atoms, 36 k-points): 18 s (bands at 17 k-points) and 36 s (bands at 62 k-points) on 4 vCPUs (AMD EPYC).", "Our DFT code, HSE06 single point with band energies (10 atoms, 48 k-points, bands at 2 k-points): 2.8 min on 16 vCPUs (AMD EPYC).", "Our DFT code, r²SCAN single point with band energies (10 atoms, 80 k-points, bands at 4 k-points): 18 s on 4 vCPUs (AMD EPYC).", "Our DFT code, r²SCAN DFPT Γ-point phonons, permittivity and Born charges with their ground state (10 atoms, 80 k-points, further k-points of its own for the field's response): 79 s on 16 vCPUs (AMD EPYC).", "pydefect, finite-size charge corrections, 10 runs: 2 to 3 s each on 4 vCPUs, summing to 24 s.", "Its runs, timed or not, include those on the perfect crystal, and any on an element, but not those behind its hull of competing phases."]}}